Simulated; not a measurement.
{"formula": "Ti4Mo2Al3", "space_group": "C2/m", "property": "electric field gradients and quadrupole couplings", "method": {"name": "r²SCAN", "program": "dft", "known_error": "In our tests on 74 crystals, 83 quadrupole couplings of various elements lay typically 10% from the measured ones, and within 25% four times in five, though small ones can be far off."}, "notes": ["The gradients are for atoms at rest. Vzz is the tensor's principal value of largest size. A coupling is the size of eQVzz/h, for the isotope's tabulated quadrupole moment Q (Stone, IAEA, INDC(NDS)-0833, 2021). A site's number counts its element's sites in the structure's order."], "caution": "Some of these results are doubtful; see the notes after them.", "structure": {"cell": {"a": 9.738, "b": 3.35, "c": 9.139, "beta": 105.4}, "sites": [["Ti", "4i", 0.018, 0, 0.3274], ["Ti", "4i", 0.321, 0, 0.1224], ["Mo", "4i", 0.3292, 0, 0.7716], ["Al", "2a", 0, 0, 0], ["Al", "4i", 0.3337, 0, 0.4404]], "relaxed_in": "r²SCAN", "starting_structure": "a calculated one from the Alexandria database"}, "values": {"sites": {"Ti1": {"Vzz_1e21_V_per_m2": -1.11, "asymmetry": 0.87, "isotope": "49Ti", "quadrupole_coupling_size_MHz": 6.63, "highest_NQR_line_MHz": 1.3}, "Ti2": {"Vzz_1e21_V_per_m2": -1.28, "asymmetry": 0.31, "isotope": "49Ti", "quadrupole_coupling_size_MHz": 7.67, "highest_NQR_line_MHz": 1.63}, "Mo": {"Vzz_1e21_V_per_m2": 9.29, "asymmetry": 0.42, "isotope": "95Mo", "quadrupole_coupling_size_MHz": 4.94, "highest_NQR_line_MHz": 1.44}, "Al1": {"Vzz_1e21_V_per_m2": 1.62, "asymmetry": 0.8, "Vzz_axis": "along b", "isotope": "27Al", "quadrupole_coupling_size_MHz": 5.74, "highest_NQR_line_MHz": 1.57}, "Al2": {"Vzz_1e21_V_per_m2": -2.16, "asymmetry": 0.08, "Vzz_axis": "at 39° to its shortest bond (to Mo)", "isotope": "27Al", "quadrupole_coupling_size_MHz": 7.67, "highest_NQR_line_MHz": 2.3}}}, "ground_state": {"method": "r²SCAN", "program": "dft", "energy_above_hull_meV_per_atom": 117, "magnetic_order": "none"}, "notes_on_the_results": {"notes": ["By Löwdin's projections, Al1's p orbital along the axis of Vzz holds 0.77 electrons, and the two across it 0.91 each on average; Al2's p orbital along the axis of Vzz holds 0.90 electrons, and the two across it 0.77 each on average. These counts move charge from anions to cations, so they compare only between sites with like neighbours, and to about 0.03 electron. In our tests an imbalance of under 0.2 electron followed the gradient poorly.", "At Ti1, Ti2 and Mo, a coarser mesh of k-points may change the gradient by up to a quarter, or by 0.04 × 10²¹ V/m² where it is small.", "Where the asymmetry is near 1, Vzz's sign and axis say little."]}, "run_times": {"this_property": ["r²SCAN single point with electric field gradients, 2 runs (9 atoms): 17 s (2,880 k-points) and 29 s (1,440 k-points) on 16 vCPUs.", "r²SCAN single point (9 atoms, 675 k-points): 14 s on 16 vCPUs (AMD EPYC).", "Together these used 16 vCPU-minutes."]}}